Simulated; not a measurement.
{"formula": "YMg3Ir", "space_group": "P2_1/m", "property": "plasma frequency and Fermi velocity", "method": {"name": "r²SCAN", "program": "The DFT code and BoltzTraP2 26.3.1", "known_error": "In our tests on 28 metals, its plasma frequencies missed the measured ones by 13% in the median and were mostly too high, most of all in the magnets Fe and FeSn, at 1.7 and 2.6 times the measured."}, "notes": ["BoltzTraP2 interpolated the bands from 1998 irreducible k-points. The sums over the Fermi surface are at 300 K, without spin–orbit coupling. The plasma frequency is Drude's, unscreened. All electrons are taken to have one mean free path λ, which isn't calculated. Correlations that make electrons heavier are left out."], "values": {"plasma_frequency_eV": 3.98, "rms_fermi_velocity_1e5_m_per_s": 4.86, "resistivity_times_mean_free_path_1e-16_ohm_m2": 16.6, "lowest_plasma_frequency_eV": 3.54, "highest_plasma_frequency_eV": 4.59, "resistivity_times_mean_free_path_along_best_axis_1e-16_ohm_m2": 12.5, "resistivity_times_mean_free_path_along_worst_axis_1e-16_ohm_m2": 20.5}, "structure": {"cell": {"a": 5.359, "b": 5.818, "c": 7.297, "beta": 105.52}, "sites": [["Y", "2e", 0.1135, 0.25, 0.4095], ["Mg", "2e", 0.0086, 0.25, 0.8901], ["Mg", "4f", 0.4872, 0.5028, 0.7897], ["Ir", "2e", 0.672, 0.25, 0.5356]], "relaxed_in": "r²SCAN", "starting_structure": "a calculated one from the Alexandria database"}, "ground_state": {"method": "r²SCAN", "program": "dft", "energy_above_hull_meV_per_atom": 40, "magnetic_order": "none"}, "notes_on_the_results": {"notes": ["The plasma frequency is 4.59 eV at 4° from the normal to the ab plane, 3.74 at 4° from a and 3.54 along b, with a root mean square of 3.98. On their own k-mesh, these sums have 0.56 states per eV and atom at the Fermi level.", "The resistivity times λ is 12.5 × 10⁻¹⁶ Ω m² at 12° from the normal to the ab plane, 19.4 at 12° from a and 20.5 along b, with a harmonic mean of 16.6."]}, "run_times": {"this_property": ["r²SCAN single point with band energies, 8 runs (10 atoms, 200 k-points): from 9 s (bands at 105 k-points) to 28 s (bands at 320 k-points) on 16 vCPUs (AMD EPYC), summing to 2.5 min.", "BoltzTraP2, band interpolation and Boltzmann transport, 4 runs (10 atoms, 5 bands): from 3 s (105 irreducible k-points) to 23 s (1,998 irreducible k-points) on 4 vCPUs (AMD EPYC), summing to 35 s.", "Together these used 43 vCPU-minutes."]}}